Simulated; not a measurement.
{"formula": "Li3MnSbO6", "space_group": "C2", "property": "orbital make-up of the electronic states", "method": {"name": "r²SCAN+U (U = 1.7 eV on Mn), with Löwdin's projections of the states", "program": "our DFT code", "known_error": "In our tests on eleven compounds of Cr to Ni, VASP's U, which acts on other orbitals than our DFT code's, gave the d states 1 to 9 points more of the valence edge, in one made the lowest empty state another band's, and moved the d states' centre up by up to 0.4 eV and the anion's p down by up to 0.6 in the five where those were compared, while another choice of orbitals often changes a share by 10 to 60% of itself."}, "notes": ["Our DFT code projects the states on free atoms' orbitals, made orthogonal by Löwdin's method, and our own script averages over energy, so counts and shares are approximate.", "A shell's centre is the mean energy of the middle 80% of its filled states, over all its element's atoms, and its marks are the means around their 10% and 90% points. Its count includes its share of the bonds, so a formally empty shell has one too.", "What a shell has below the lowest energy that is counted, as in the 2s bands of N, O and F, is left out, so its count can be short.", "Energies are from the valence-band top, and states are counted down to −12 eV, or −17 for Sb 5s. A shell may have gaps between its marks, so its centre is a mean and needn't be a level. Weight in a distant band can pull a mark far out, and the centre too.", "The U lowers the filled states of the shell that it acts on and raises the empty ones, so these figures depend on its size.", "The shares of the highest filled and the lowest empty state are means over any states that are degenerate with them. Those within 0.3 eV can differ, since a flatter band nearby can outweigh that state.", "The rest of the states lies in shells that aren't named, such as most elements' outer s, or in no orbital, as between the atoms. Most metals' empty p shells aren't projected on, so their neighbours' counts and shares take in part of that weight.", "These states are calculated without spin–orbit coupling, which would split Sb 5p.", "The remaining notes are on the crystal's structure and ground state.", "In our tests on oxides, the gap in r²SCAN with a U missed measured ones by 0.5 eV on average, and was about as often too wide as too narrow.", "r²SCAN+U can choose the wrong magnetic order, or give one to a crystal that really has none."], "caution": "The crystal's structure or ground state is in some doubt; see the notes after the results.", "structure": {"cell": {"a": 5.148, "b": 8.737, "c": 5.245, "beta": 111.95}, "sites": [["Li", "2a", 0, 0, 0], ["Li", "2a", 0, 0.3731, 0], ["Li", "2b", 0, 0.848, 0.5], ["Mn", "2b", 0, 0.5212, 0.5], ["Sb", "2b", 0, 0.1844, 0.5], ["O", "4c", 0.2136, 0.3611, 0.7262], ["O", "4c", 0.2373, 0.5222, 0.2892], ["O", "4c", 0.2396, 0.1722, 0.282]], "relaxed_in": "r²SCAN+U (U = 1.7 eV on Mn)", "starting_structure": "a calculated one from the Open Quantum Materials Database"}, "values": {"filled_shells": {"Mn 3d": {"electrons_per_atom": 4.8, "centre_eV": -3.41, "lower_mark_eV": -5.3, "upper_mark_eV": -0.9}, "Sb 5s": {"electrons_per_atom": 0.7, "centre_eV": -7.44, "lower_mark_eV": -7.6, "upper_mark_eV": -5.4}, "Sb 5p": {"electrons_per_atom": 1.0, "centre_eV": -4.31, "lower_mark_eV": -5.3, "upper_mark_eV": -2.2}, "O 2p": {"electrons_per_atom": 5.1, "centre_eV": -2.11, "lower_mark_eV": -4.8, "upper_mark_eV": -0.5}}, "shares_within_0.3_eV_of_the_valence_band_top_percent": {"O 2p": 91, "Mn 3d": 7, "the rest": 2}, "shares_within_0.3_eV_of_the_conduction_band_bottom_percent": {"Mn 3d": 50, "O 2p": 42, "Sb 5p": 2, "the rest": 6}, "shares_of_the_highest_filled_state_percent": {"O 2p": 89, "Mn 3d": 10, "the rest": 1}, "shares_of_the_lowest_empty_state_percent": {"Mn 3d": 50, "O 2p": 40, "Sb 5p": 2, "the rest": 8}}, "ground_state": {"method": "r²SCAN+U", "program": "our DFT code", "energy_above_hull_meV_per_atom": 46, "magnetic_order": "antiferromagnetic"}, "notes_on_the_results": {"notes": ["The remaining notes are on the crystal's structure and ground state.", "Another structure of this formula, one from OQMD in space group C2 too but with its atoms arranged differently, lies 6 meV per atom below the crystal."]}, "run_times": {"this_property": ["Our DFT code, r²SCAN+U single point with density of states (22 atoms, 80 k-points, 891-point k-mesh for the density of states, spin-polarised): 1.9 min on 16 vCPUs (Intel Xeon)."]}}